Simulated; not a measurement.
{"series": "exchange with a surface group, as the face changes (reaction: H₂(g) + Cl* → H* + HCl(g); crystal: 4H-SiC; cover of the other sites: H; other atom's group: H)", "what_changes": "the face", "about": "These values are gathered from the members' own records, and the series may have further members that aren't given here. A pair of members is compared in the methods that have both. The methods disagree on it if two put it in opposite orders, each by more than any stated margin, and it's otherwise too close to tell if one is within that margin. Signs are counted likewise. A percentage is null where the mean size is within the margin. Agreement between methods doesn't show that they're right.", "quantities": [{"quantity": "the barrier from the lowest earlier minimum on the surface to the saddle, in eV", "methods_and_checks": ["Plane-wave PAW DFT on slabs in the DFT code, with no zero-point terms. A learned potential proposed the structures, r²SCAN+rVV10 converged them, and any other method is a single point on those. This sort of step hasn't been checked against measurements. Where 17 of our saddles' energies from the gas were set against experiments, mostly for small molecules on silicon and metals, r²SCAN+rVV10 was off by 0.38 eV on average (70% of their mean size), and too low in 16. On the same structures the error was 0.30 eV (55%) in rev-vdW-DF2, 0.28 eV (51%) in RPBE. RPBE has no dispersion term, so can put a state that dispersion binds, as it does a large adsorbed molecule, far too high. The methods' agreement is therefore also counted without it. A value “on a cluster” is a hybrid's on the slab, corrected to the named method on a cluster that is cut from it, and so isn't independent of that hybrid's."], "members": [{"member": "(000-1) with bilayer steps, at a surface Si atom at a step's edge", "r²SCAN+rVV10": 2.53, "CCSD(T) on a cluster": 2.84, "HSE06-D3(BJ)": 2.56, "rev-vdW-DF2": 2.4, "RPBE": 2.44, "ωB97M-V": 2.68}, {"member": "(000-1), at a surface C atom", "r²SCAN+rVV10": 2.67, "HSE06-D3(BJ)": 2.9, "rev-vdW-DF2": 2.54, "RPBE": 2.56, "ωB97M-V on a cluster": 3.14}, {"member": "(0001) with bilayer steps, at a surface C atom at a step's edge", "note": "Its own record lists a doubt.", "r²SCAN+rVV10": 2.53, "HSE06-D3(BJ)": 2.76, "rev-vdW-DF2": 2.43, "RPBE": 2.39, "ωB97M-V on a cluster": 3.05}, {"member": "(0001), at a surface Si atom", "r²SCAN+rVV10": 2.59, "CCSD(T) on a cluster": 2.9, "HSE06-D3(BJ)": 2.58, "rev-vdW-DF2": 2.5, "RPBE": 2.59, "ωB97M-V": 2.82}, {"member": "(11-20), at a surface Si atom", "r²SCAN+rVV10": 2.28, "CCSD(T) on a cluster": 2.51, "HSE06-D3(BJ)": 2.28, "rev-vdW-DF2": 2.23, "RPBE": 2.25, "ωB97M-V": 2.43}], "agreement": {"margin": 0.03, "all methods but CCSD(T) on a cluster and RPBE and ωB97M-V on a cluster": {"on_each_member's_sign": {"agree": 5, "disagree": 0}, "on_each_pair's_order": {"agree": 7, "disagree": 1, "too_close_to_tell": 2}}, "all methods": {"on_each_member's_sign": {"agree": 5, "disagree": 0}, "on_each_pair's_order": {"agree": 6, "disagree": 2, "too_close_to_tell": 2}}, "HSE06-D3(BJ) against r²SCAN+rVV10": {"on_each_member's_sign": {"agree": 5, "disagree": 0}, "on_each_pair's_order": {"agree": 7, "disagree": 1, "too_close_to_tell": 2}, "mean_difference": 0.096, "mean_absolute_difference_as_percent_of_the_mean_size": 4.0, "mean_absolute_difference_in_changes_between_members_as_percent_of_their_mean_size": 84.5}, "rev-vdW-DF2 against r²SCAN+rVV10": {"on_each_member's_sign": {"agree": 5, "disagree": 0}, "on_each_pair's_order": {"agree": 9, "disagree": 0, "too_close_to_tell": 1}, "mean_difference": -0.1, "mean_absolute_difference_as_percent_of_the_mean_size": 4.0, "mean_absolute_difference_in_changes_between_members_as_percent_of_their_mean_size": 23.8}, "ωB97M-V against r²SCAN+rVV10": {"on_each_member's_sign": {"agree": 3, "disagree": 0}, "on_each_pair's_order": {"agree": 3, "disagree": 0}, "mean_difference": 0.177, "mean_absolute_difference_as_percent_of_the_mean_size": 7.2, "mean_absolute_difference_in_changes_between_members_as_percent_of_their_mean_size": 25.8}, "RPBE against r²SCAN+rVV10": {"on_each_member's_sign": {"agree": 5, "disagree": 0}, "on_each_pair's_order": {"agree": 8, "disagree": 0, "too_close_to_tell": 2}, "mean_difference": -0.074, "mean_absolute_difference_as_percent_of_the_mean_size": 2.9, "mean_absolute_difference_in_changes_between_members_as_percent_of_their_mean_size": 42.9}, "CCSD(T) on a cluster against r²SCAN+rVV10": {"on_each_member's_sign": {"agree": 3, "disagree": 0}, "on_each_pair's_order": {"agree": 3, "disagree": 0}, "mean_difference": 0.283, "mean_absolute_difference_as_percent_of_the_mean_size": 11.5, "mean_absolute_difference_in_changes_between_members_as_percent_of_their_mean_size": 25.8}, "ωB97M-V on a cluster against r²SCAN+rVV10": {"on_each_member's_sign": {"agree": 2, "disagree": 0}, "on_each_pair's_order": {"agree": 1, "disagree": 0}, "mean_difference": 0.495, "mean_absolute_difference_as_percent_of_the_mean_size": 19.0, "mean_absolute_difference_in_changes_between_members_as_percent_of_their_mean_size": 35.7}}}, {"quantity": "the largest rise on the whole way from the reactants to the products, any desorption included, in eV", "methods_and_checks": ["Plane-wave PAW DFT on slabs in the DFT code, with no zero-point terms. A learned potential proposed the structures, r²SCAN+rVV10 converged them, and any other method is a single point on those. This sort of step hasn't been checked against measurements. Where 17 of our saddles' energies from the gas were set against experiments, mostly for small molecules on silicon and metals, r²SCAN+rVV10 was off by 0.38 eV on average (70% of their mean size), and too low in 16. On the same structures the error was 0.30 eV (55%) in rev-vdW-DF2, 0.28 eV (51%) in RPBE. RPBE has no dispersion term, so can put a state that dispersion binds, as it does a large adsorbed molecule, far too high. The methods' agreement is therefore also counted without it. A value “on a cluster” is a hybrid's on the slab, corrected to the named method on a cluster that is cut from it, and so isn't independent of that hybrid's."], "members": [{"member": "(000-1) with bilayer steps, at a surface Si atom at a step's edge", "r²SCAN+rVV10": 2.53, "CCSD(T) on a cluster": 2.84, "HSE06-D3(BJ)": 2.56, "rev-vdW-DF2": 2.4, "RPBE": 2.44, "ωB97M-V": 2.68}, {"member": "(000-1), at a surface C atom", "r²SCAN+rVV10": 2.67, "HSE06-D3(BJ)": 2.9, "rev-vdW-DF2": 2.54, "RPBE": 2.56, "ωB97M-V on a cluster": 3.14}, {"member": "(0001) with bilayer steps, at a surface C atom at a step's edge", "note": "Its own record lists a doubt.", "r²SCAN+rVV10": 2.53, "HSE06-D3(BJ)": 2.76, "rev-vdW-DF2": 2.43, "RPBE": 2.39, "ωB97M-V on a cluster": 3.05}, {"member": "(0001), at a surface Si atom", "r²SCAN+rVV10": 2.59, "CCSD(T) on a cluster": 2.9, "HSE06-D3(BJ)": 2.58, "rev-vdW-DF2": 2.5, "RPBE": 2.59, "ωB97M-V": 2.82}, {"member": "(11-20), at a surface Si atom", "r²SCAN+rVV10": 2.28, "CCSD(T) on a cluster": 2.51, "HSE06-D3(BJ)": 2.28, "rev-vdW-DF2": 2.23, "RPBE": 2.25, "ωB97M-V": 2.43}], "agreement": {"margin": 0.03, "all methods but CCSD(T) on a cluster and RPBE and ωB97M-V on a cluster": {"on_each_member's_sign": {"agree": 5, "disagree": 0}, "on_each_pair's_order": {"agree": 7, "disagree": 1, "too_close_to_tell": 2}}, "all methods": {"on_each_member's_sign": {"agree": 5, "disagree": 0}, "on_each_pair's_order": {"agree": 6, "disagree": 2, "too_close_to_tell": 2}}, "HSE06-D3(BJ) against r²SCAN+rVV10": {"on_each_member's_sign": {"agree": 5, "disagree": 0}, "on_each_pair's_order": {"agree": 7, "disagree": 1, "too_close_to_tell": 2}, "mean_difference": 0.096, "mean_absolute_difference_as_percent_of_the_mean_size": 4.0, "mean_absolute_difference_in_changes_between_members_as_percent_of_their_mean_size": 84.5}, "rev-vdW-DF2 against r²SCAN+rVV10": {"on_each_member's_sign": {"agree": 5, "disagree": 0}, "on_each_pair's_order": {"agree": 9, "disagree": 0, "too_close_to_tell": 1}, "mean_difference": -0.1, "mean_absolute_difference_as_percent_of_the_mean_size": 4.0, "mean_absolute_difference_in_changes_between_members_as_percent_of_their_mean_size": 23.8}, "ωB97M-V against r²SCAN+rVV10": {"on_each_member's_sign": {"agree": 3, "disagree": 0}, "on_each_pair's_order": {"agree": 3, "disagree": 0}, "mean_difference": 0.177, "mean_absolute_difference_as_percent_of_the_mean_size": 7.2, "mean_absolute_difference_in_changes_between_members_as_percent_of_their_mean_size": 25.8}, "RPBE against r²SCAN+rVV10": {"on_each_member's_sign": {"agree": 5, "disagree": 0}, "on_each_pair's_order": {"agree": 8, "disagree": 0, "too_close_to_tell": 2}, "mean_difference": -0.074, "mean_absolute_difference_as_percent_of_the_mean_size": 2.9, "mean_absolute_difference_in_changes_between_members_as_percent_of_their_mean_size": 42.9}, "CCSD(T) on a cluster against r²SCAN+rVV10": {"on_each_member's_sign": {"agree": 3, "disagree": 0}, "on_each_pair's_order": {"agree": 3, "disagree": 0}, "mean_difference": 0.283, "mean_absolute_difference_as_percent_of_the_mean_size": 11.5, "mean_absolute_difference_in_changes_between_members_as_percent_of_their_mean_size": 25.8}, "ωB97M-V on a cluster against r²SCAN+rVV10": {"on_each_member's_sign": {"agree": 2, "disagree": 0}, "on_each_pair's_order": {"agree": 1, "disagree": 0}, "mean_difference": 0.495, "mean_absolute_difference_as_percent_of_the_mean_size": 19.0, "mean_absolute_difference_in_changes_between_members_as_percent_of_their_mean_size": 35.7}}}, {"quantity": "the saddle's energy from the gas, in eV", "methods_and_checks": ["Plane-wave PAW DFT on slabs in the DFT code, with no zero-point terms. A learned potential proposed the structures, r²SCAN+rVV10 converged them, and any other method is a single point on those. This sort of step hasn't been checked against measurements. Where 17 of our saddles' energies from the gas were set against experiments, mostly for small molecules on silicon and metals, r²SCAN+rVV10 was off by 0.38 eV on average (70% of their mean size), and too low in 16. On the same structures the error was 0.30 eV (55%) in rev-vdW-DF2, 0.28 eV (51%) in RPBE. RPBE has no dispersion term, so can put a state that dispersion binds, as it does a large adsorbed molecule, far too high. The methods' agreement is therefore also counted without it. A value “on a cluster” is a hybrid's on the slab, corrected to the named method on a cluster that is cut from it, and so isn't independent of that hybrid's."], "members": [{"member": "(000-1) with bilayer steps, at a surface Si atom at a step's edge", "r²SCAN+rVV10": 2.49, "CCSD(T) on a cluster": 2.79, "HSE06-D3(BJ)": 2.5, "rev-vdW-DF2": 2.35, "RPBE": 2.46, "ωB97M-V": 2.63}, {"member": "(000-1), at a surface C atom", "r²SCAN+rVV10": 2.62, "HSE06-D3(BJ)": 2.83, "rev-vdW-DF2": 2.48, "RPBE": 2.57, "ωB97M-V on a cluster": 3.07}, {"member": "(0001) with bilayer steps, at a surface C atom at a step's edge", "note": "Its own record lists a doubt.", "r²SCAN+rVV10": 2.48, "HSE06-D3(BJ)": 2.68, "rev-vdW-DF2": 2.36, "RPBE": 2.4, "ωB97M-V on a cluster": 2.98}, {"member": "(0001), at a surface Si atom", "r²SCAN+rVV10": 2.56, "CCSD(T) on a cluster": 2.85, "HSE06-D3(BJ)": 2.52, "rev-vdW-DF2": 2.46, "RPBE": 2.6, "ωB97M-V": 2.77}, {"member": "(11-20), at a surface Si atom", "r²SCAN+rVV10": 2.23, "CCSD(T) on a cluster": 2.44, "HSE06-D3(BJ)": 2.2, "rev-vdW-DF2": 2.17, "RPBE": 2.28, "ωB97M-V": 2.36}], "agreement": {"margin": 0.03, "all methods but CCSD(T) on a cluster and RPBE and ωB97M-V on a cluster": {"on_each_member's_sign": {"agree": 5, "disagree": 0}, "on_each_pair's_order": {"agree": 6, "disagree": 1, "too_close_to_tell": 3}}, "all methods": {"on_each_member's_sign": {"agree": 5, "disagree": 0}, "on_each_pair's_order": {"agree": 6, "disagree": 2, "too_close_to_tell": 2}}, "HSE06-D3(BJ) against r²SCAN+rVV10": {"on_each_member's_sign": {"agree": 5, "disagree": 0}, "on_each_pair's_order": {"agree": 7, "disagree": 1, "too_close_to_tell": 2}, "mean_difference": 0.07, "mean_absolute_difference_as_percent_of_the_mean_size": 4.0, "mean_absolute_difference_in_changes_between_members_as_percent_of_their_mean_size": 84.9}, "rev-vdW-DF2 against r²SCAN+rVV10": {"on_each_member's_sign": {"agree": 5, "disagree": 0}, "on_each_pair's_order": {"agree": 8, "disagree": 0, "too_close_to_tell": 2}, "mean_difference": -0.112, "mean_absolute_difference_as_percent_of_the_mean_size": 4.5, "mean_absolute_difference_in_changes_between_members_as_percent_of_their_mean_size": 23.3}, "ωB97M-V against r²SCAN+rVV10": {"on_each_member's_sign": {"agree": 3, "disagree": 0}, "on_each_pair's_order": {"agree": 3, "disagree": 0}, "mean_difference": 0.16, "mean_absolute_difference_as_percent_of_the_mean_size": 6.6, "mean_absolute_difference_in_changes_between_members_as_percent_of_their_mean_size": 24.2}, "RPBE against r²SCAN+rVV10": {"on_each_member's_sign": {"agree": 5, "disagree": 0}, "on_each_pair's_order": {"agree": 8, "disagree": 0, "too_close_to_tell": 2}, "mean_difference": -0.014, "mean_absolute_difference_as_percent_of_the_mean_size": 2.0, "mean_absolute_difference_in_changes_between_members_as_percent_of_their_mean_size": 40.7}, "CCSD(T) on a cluster against r²SCAN+rVV10": {"on_each_member's_sign": {"agree": 3, "disagree": 0}, "on_each_pair's_order": {"agree": 3, "disagree": 0}, "mean_difference": 0.267, "mean_absolute_difference_as_percent_of_the_mean_size": 11.0, "mean_absolute_difference_in_changes_between_members_as_percent_of_their_mean_size": 27.3}, "ωB97M-V on a cluster against r²SCAN+rVV10": {"on_each_member's_sign": {"agree": 2, "disagree": 0}, "on_each_pair's_order": {"agree": 1, "disagree": 0}, "mean_difference": 0.475, "mean_absolute_difference_as_percent_of_the_mean_size": 18.6, "mean_absolute_difference_in_changes_between_members_as_percent_of_their_mean_size": 35.7}}}, {"quantity": "the adsorption energy, in eV", "methods_and_checks": ["Plane-wave PAW DFT on slabs in the DFT code, with no zero-point terms. A learned potential proposed the structures, r²SCAN+rVV10 converged them, and any other method is a single point on those. This sort of step hasn't been checked against measurements. Where 17 of our saddles' energies from the gas were set against experiments, mostly for small molecules on silicon and metals, r²SCAN+rVV10 was off by 0.38 eV on average (70% of their mean size), and too low in 16. On the same structures the error was 0.30 eV (55%) in rev-vdW-DF2, 0.28 eV (51%) in RPBE. RPBE has no dispersion term, so can put a state that dispersion binds, as it does a large adsorbed molecule, far too high. The methods' agreement is therefore also counted without it. A value “on a cluster” is a hybrid's on the slab, corrected to the named method on a cluster that is cut from it, and so isn't independent of that hybrid's."], "members": [{"member": "(000-1) with bilayer steps, at a surface Si atom at a step's edge", "r²SCAN+rVV10": -0.04, "CCSD(T) on a cluster": -0.05, "HSE06-D3(BJ)": -0.06, "rev-vdW-DF2": -0.05, "RPBE": 0.01, "ωB97M-V": -0.06}, {"member": "(000-1), at a surface C atom", "r²SCAN+rVV10": -0.05, "CCSD(T) on a cluster": -0.07, "HSE06-D3(BJ)": -0.07, "rev-vdW-DF2": -0.06, "RPBE": 0.01, "ωB97M-V on a cluster": -0.07}, {"member": "(0001) with bilayer steps, at a surface C atom at a step's edge", "note": "Its own record lists a doubt.", "r²SCAN+rVV10": -0.05, "HSE06-D3(BJ)": -0.08, "rev-vdW-DF2": -0.06, "RPBE": 0.01, "ωB97M-V on a cluster": -0.07}, {"member": "(0001), at a surface Si atom", "r²SCAN+rVV10": -0.03, "CCSD(T) on a cluster": -0.04, "HSE06-D3(BJ)": -0.05, "rev-vdW-DF2": -0.04, "RPBE": 0.01, "ωB97M-V": -0.04}, {"member": "(11-20), at a surface Si atom", "r²SCAN+rVV10": -0.05, "CCSD(T) on a cluster": -0.07, "HSE06-D3(BJ)": -0.07, "rev-vdW-DF2": -0.06, "RPBE": 0.03, "ωB97M-V": -0.07}], "agreement": {"margin": 0.03, "all methods but CCSD(T) on a cluster and RPBE and ωB97M-V on a cluster": {"on_each_member's_sign": {"agree": 4, "disagree": 0, "too_close_to_tell": 1}, "on_each_pair's_order": {"agree": 0, "disagree": 0, "too_close_to_tell": 10}}, "all methods": {"on_each_member's_sign": {"agree": 0, "disagree": 0, "too_close_to_tell": 5}, "on_each_pair's_order": {"agree": 0, "disagree": 0, "too_close_to_tell": 10}}, "HSE06-D3(BJ) against r²SCAN+rVV10": {"on_each_member's_sign": {"agree": 4, "disagree": 0, "too_close_to_tell": 1}, "on_each_pair's_order": {"agree": 0, "disagree": 0, "too_close_to_tell": 10}, "mean_difference": -0.022, "mean_absolute_difference_as_percent_of_the_mean_size": 50.0, "mean_absolute_difference_in_changes_between_members_as_percent_of_their_mean_size": null}, "rev-vdW-DF2 against r²SCAN+rVV10": {"on_each_member's_sign": {"agree": 4, "disagree": 0, "too_close_to_tell": 1}, "on_each_pair's_order": {"agree": 0, "disagree": 0, "too_close_to_tell": 10}, "mean_difference": -0.01, "mean_absolute_difference_as_percent_of_the_mean_size": 22.7, "mean_absolute_difference_in_changes_between_members_as_percent_of_their_mean_size": null}, "ωB97M-V against r²SCAN+rVV10": {"on_each_member's_sign": {"agree": 2, "disagree": 0, "too_close_to_tell": 1}, "on_each_pair's_order": {"agree": 0, "disagree": 0, "too_close_to_tell": 3}, "mean_difference": -0.0167, "mean_absolute_difference_as_percent_of_the_mean_size": 41.7, "mean_absolute_difference_in_changes_between_members_as_percent_of_their_mean_size": null}, "RPBE against r²SCAN+rVV10": {"on_each_member's_sign": {"agree": 0, "disagree": 0, "too_close_to_tell": 5}, "on_each_pair's_order": {"agree": 0, "disagree": 0, "too_close_to_tell": 10}, "mean_difference": 0.058, "mean_absolute_difference_as_percent_of_the_mean_size": 131.8, "mean_absolute_difference_in_changes_between_members_as_percent_of_their_mean_size": null}, "CCSD(T) on a cluster against r²SCAN+rVV10": {"on_each_member's_sign": {"agree": 3, "disagree": 0, "too_close_to_tell": 1}, "on_each_pair's_order": {"agree": 0, "disagree": 0, "too_close_to_tell": 6}, "mean_difference": -0.015, "mean_absolute_difference_as_percent_of_the_mean_size": 35.3, "mean_absolute_difference_in_changes_between_members_as_percent_of_their_mean_size": null}, "ωB97M-V on a cluster against r²SCAN+rVV10": {"on_each_member's_sign": {"agree": 2, "disagree": 0}, "on_each_pair's_order": {"agree": 0, "disagree": 0, "too_close_to_tell": 1}, "mean_difference": -0.02, "mean_absolute_difference_as_percent_of_the_mean_size": 40.0, "mean_absolute_difference_in_changes_between_members_as_percent_of_their_mean_size": null}}}, {"quantity": "the reaction energy, in eV", "methods_and_checks": ["Plane-wave PAW DFT on slabs in the DFT code, with no zero-point terms. A learned potential proposed the structures, r²SCAN+rVV10 converged them, and any other method is a single point on those. This sort of step hasn't been checked against measurements. Where 17 of our saddles' energies from the gas were set against experiments, mostly for small molecules on silicon and metals, r²SCAN+rVV10 was off by 0.38 eV on average (70% of their mean size), and too low in 16. On the same structures the error was 0.30 eV (55%) in rev-vdW-DF2, 0.28 eV (51%) in RPBE. RPBE has no dispersion term, so can put a state that dispersion binds, as it does a large adsorbed molecule, far too high. The methods' agreement is therefore also counted without it. A value “on a cluster” is a hybrid's on the slab, corrected to the named method on a cluster that is cut from it, and so isn't independent of that hybrid's."], "members": [{"member": "(000-1) with bilayer steps, at a surface Si atom at a step's edge", "r²SCAN+rVV10": 1.02, "CCSD(T) on a cluster": 0.97, "HSE06-D3(BJ)": 0.99, "rev-vdW-DF2": 0.98, "RPBE": 0.66, "ωB97M-V": 1.0}, {"member": "(000-1), at a surface C atom", "r²SCAN+rVV10": -0.68, "CCSD(T) on a cluster": -0.67, "HSE06-D3(BJ)": -0.7, "rev-vdW-DF2": -0.57, "RPBE": -0.95, "ωB97M-V on a cluster": -0.68}, {"member": "(0001) with bilayer steps, at a surface C atom at a step's edge", "note": "Its own record lists a doubt.", "r²SCAN+rVV10": -1.2, "HSE06-D3(BJ)": -1.2, "rev-vdW-DF2": -1.06, "RPBE": -1.49, "ωB97M-V on a cluster": -1.19}, {"member": "(0001), at a surface Si atom", "r²SCAN+rVV10": 1.01, "CCSD(T) on a cluster": 0.98, "HSE06-D3(BJ)": 0.99, "rev-vdW-DF2": 0.97, "RPBE": 0.64, "ωB97M-V": 1.0}, {"member": "(11-20), at a surface Si atom", "r²SCAN+rVV10": 1.01, "CCSD(T) on a cluster": 0.96, "HSE06-D3(BJ)": 0.99, "rev-vdW-DF2": 0.96, "RPBE": 0.64, "ωB97M-V": 0.98}], "agreement": {"margin": 0.03, "all methods but CCSD(T) on a cluster and RPBE and ωB97M-V on a cluster": {"on_each_member's_sign": {"agree": 5, "disagree": 0}, "on_each_pair's_order": {"agree": 7, "disagree": 0, "too_close_to_tell": 3}}, "all methods": {"on_each_member's_sign": {"agree": 5, "disagree": 0}, "on_each_pair's_order": {"agree": 7, "disagree": 0, "too_close_to_tell": 3}}, "HSE06-D3(BJ) against r²SCAN+rVV10": {"on_each_member's_sign": {"agree": 5, "disagree": 0}, "on_each_pair's_order": {"agree": 7, "disagree": 0, "too_close_to_tell": 3}, "mean_difference": -0.018, "mean_absolute_difference_as_percent_of_the_mean_size": 1.8, "mean_absolute_difference_in_changes_between_members_as_percent_of_their_mean_size": 1.0}, "rev-vdW-DF2 against r²SCAN+rVV10": {"on_each_member's_sign": {"agree": 5, "disagree": 0}, "on_each_pair's_order": {"agree": 7, "disagree": 0, "too_close_to_tell": 3}, "mean_difference": 0.024, "mean_absolute_difference_as_percent_of_the_mean_size": 7.7, "mean_absolute_difference_in_changes_between_members_as_percent_of_their_mean_size": 8.6}, "ωB97M-V against r²SCAN+rVV10": {"on_each_member's_sign": {"agree": 3, "disagree": 0}, "on_each_pair's_order": {"agree": 0, "disagree": 0, "too_close_to_tell": 3}, "mean_difference": -0.02, "mean_absolute_difference_as_percent_of_the_mean_size": 2.0, "mean_absolute_difference_in_changes_between_members_as_percent_of_their_mean_size": null}, "RPBE against r²SCAN+rVV10": {"on_each_member's_sign": {"agree": 5, "disagree": 0}, "on_each_pair's_order": {"agree": 7, "disagree": 0, "too_close_to_tell": 3}, "mean_difference": -0.332, "mean_absolute_difference_as_percent_of_the_mean_size": 33.7, "mean_absolute_difference_in_changes_between_members_as_percent_of_their_mean_size": 4.6}, "CCSD(T) on a cluster against r²SCAN+rVV10": {"on_each_member's_sign": {"agree": 4, "disagree": 0}, "on_each_pair's_order": {"agree": 3, "disagree": 0, "too_close_to_tell": 3}, "mean_difference": -0.03, "mean_absolute_difference_as_percent_of_the_mean_size": 3.8, "mean_absolute_difference_in_changes_between_members_as_percent_of_their_mean_size": 3.9}, "ωB97M-V on a cluster against r²SCAN+rVV10": {"on_each_member's_sign": {"agree": 2, "disagree": 0}, "on_each_pair's_order": {"agree": 1, "disagree": 0}, "mean_difference": 0.005, "mean_absolute_difference_as_percent_of_the_mean_size": 0.5, "mean_absolute_difference_in_changes_between_members_as_percent_of_their_mean_size": 1.9}}}]}